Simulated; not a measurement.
{"formula": "YFeCoSi2", "space_group": "I-4m2", "property": "plasma frequency and Fermi velocity", "method": {"name": "r²SCAN", "program": "The DFT code and BoltzTraP2 26.3.1", "known_error": "In our tests on 28 metals, its plasma frequencies missed the measured ones by 13% in the median and were mostly too high, most of all in the magnets Fe and FeSn, at 1.7 and 2.6 times the measured."}, "notes": ["BoltzTraP2 interpolated the bands from 264 irreducible k-points. The sums over the Fermi surface are at 300 K, without spin–orbit coupling. The plasma frequency is Drude's, unscreened. All electrons are taken to have one mean free path λ, which isn't calculated. Correlations that make electrons heavier are left out.", "These are the figures of the magnetic order that is given, and can change much with that order.", "The remaining notes are on the crystal's structure and ground state.", "r²SCAN puts the magnetic metals Cr, Fe and Co too low in energy beside many of their compounds, so one that has been made can seem unstable, most of all where that element is among its competing phases."], "caution": "The crystal's structure or ground state is in some doubt; see the notes after the results.", "structure": {"cell": {"a": 3.921, "c": 9.548}, "sites": [["Y", "2a", 0, 0, 0], ["Fe", "2c", 0, 0.5, 0.25], ["Co", "2d", 0, 0.5, 0.75], ["Si", "4e", 0, 0, 0.3669]], "relaxed_in": "r²SCAN", "starting_structure": "a calculated one from the Open Quantum Materials Database"}, "values": {"plasma_frequency_eV": 4.13, "rms_fermi_velocity_1e5_m_per_s": 4.8, "resistivity_times_mean_free_path_1e-16_ohm_m2": 14.1, "lowest_plasma_frequency_eV": 3.71, "highest_plasma_frequency_eV": 4.87, "resistivity_times_mean_free_path_along_best_axis_1e-16_ohm_m2": 10.4, "resistivity_times_mean_free_path_along_worst_axis_1e-16_ohm_m2": 17.1, "spin_polarisation_of_current_percent": 14}, "ground_state": {"method": "r²SCAN", "program": "dft", "energy_above_hull_meV_per_atom": 19, "magnetic_order": "ferrimagnetic"}, "notes_on_the_results": {"notes": ["The plasma frequency is 3.71 eV in the ab plane and 4.87 along c, with a root mean square of 4.13.", "The resistivity times λ is 17.1 × 10⁻¹⁶ Ω m² in the ab plane and 10.4 along c, with a harmonic mean of 14.1.", "The mean plasma frequency is 3.12 eV for the majority spin and 2.71 eV for the minority spin, which add in squares. In these sums the two spins have 0.19 and 0.23 states per eV and atom, with root-mean-square velocities of 5.37 and 4.26 × 10⁵ m/s. With one relaxation time, the current's spin polarisation is 14%, in favour of the majority spin.", "The remaining notes are on the crystal's structure and ground state.", "DFT often gives a metal weak moments that the real one lacks, so this one's may not be real."]}, "run_times": {"this_property": ["r²SCAN single point with band energies (5 atoms, 1,125 k-points, bands at 100 k-points, spin-polarised): 23 s on 4 vCPUs (AMD EPYC).", "r²SCAN single point with band energies, 2 runs (5 atoms, 1,125 k-points, spin-polarised): 12 s (bands at 264 k-points) and 19 s (bands at 320 k-points) on 16 vCPUs (AMD EPYC).", "BoltzTraP2, band interpolation and Boltzmann transport, 2 runs (5 atoms, 9 bands): 12 s (100 irreducible k-points) and 15 s (264 irreducible k-points) on 4 vCPUs (AMD EPYC).", "Together these used 12 vCPU-minutes."]}}